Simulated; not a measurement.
{"formula": "Hf2Zr6Fe", "space_group": "P-62m", "property": "magnetic ground state among collinear orders", "method": {"name": "r²SCAN", "program": "dft", "known_error": "On metals of V to Ni other than oxides and halides in our tests, it told rightly whether a magnet has a net moment or is an antiferromagnet in 82 of 96, made strong magnets' net moments 14% too large on average, and gave moments to 13 of 22 that have no magnetic order. Its competing phases and elements may have used any of our builds. Put on one zero, their energies agreed within 0.13 meV per atom in nine of ten, but about one magnetic run in fifty ended in another state."}, "notes": ["The moments are spins alone, and a site's is that within a sphere whose radius is about 0.4 of its atom's shortest bond.", "A label such as Zr1 counts that element's sites, in the structure's order.", "The values with spin–orbit coupling rest on a further run, with no atom moved and the spins started along c. All the others leave it out.", "r²SCAN puts the magnetic metals Cr, Fe and Co too low in energy beside many of their compounds, so one that has been made can seem unstable, most of all where that element is among its competing phases.", "Plain r²SCAN's moments in the antiferromagnetic metals that we tested were about right where the measured ones are large, but 1 to 2 μB too high where those are about 2 μB or less. Plain r²SCAN also gives moments, small or large, to many metals that have no magnetic order."], "caution": "Some of these results are doubtful; see the notes after them.", "values": {"magnetic_order": "antiferromagnetic", "kind_of_order_is_decided_in_this_method": true, "net_moment_μB_per_formula_unit": 0.0, "site_moments_μB": {"Zr1": [0.14, -0.14], "Zr2": [0.05, -0.05], "Fe": [1.4, -1.4]}, "with_spin_orbit": {"sizes_of_spin_moments_μB": {"Fe": 1.4}}, "without_it_on_the_same_k_points": {"sizes_of_spin_moments_μB": {"Fe": 1.41}}, "list_of_orders": [{"order": "the ground state's order (spins opposed in none of the Fe–Fe pairs at 3.29 Å and 2/3 at 8.30 Å)", "energy_meV_per_magnetic_atom": -8.4}, {"order": "spins opposed in none of the Fe–Fe pairs at 3.29 Å and 1/3 at 8.30 Å", "energy_meV_per_magnetic_atom": -4.0}, {"order": "parallel spins", "energy_meV_per_magnetic_atom": 0}, {"order": "spins opposed in half of the Fe–Fe pairs at 3.29 Å and none at 8.30 Å", "energy_meV_per_magnetic_atom": 52}, {"order": "spins opposed in all of the Fe–Fe pairs at 3.29 Å and none at 8.30 Å", "energy_meV_per_magnetic_atom": 75}]}, "structure": {"cell": {"a": 8.299, "c": 3.295}, "sites": [["Hf", "2c", "1/3", "2/3", 0], ["Zr", "3f", 0.2454, 0, 0], ["Zr", "3g", 0.6139, 0, 0.5], ["Fe", "1b", 0, 0, 0.5]], "relaxed_in": "r²SCAN", "starting_structure": "a calculated one from the Alexandria database"}, "ground_state": {"method": "r²SCAN", "program": "dft", "energy_above_hull_meV_per_atom": 100}, "notes_on_the_results": {"notes": ["By their coarse meshes of k-points, the list's energies can be several meV off.", "Spins are parallel out to 6.59 Å, and opposed in 2/3 of the Fe–Fe pairs at 8.30 Å and in 2/3 at 8.93 Å. The spins form alternating (100) layers, 7.2 Å apart.", "This is the lowest state found from 12 collinear starts. The list's distances and energies, per Fe, are from rougher runs with fewer k-points, on the structure relaxed from parallel spins. With the two compared states relaxed and with the full k-points, this state lies 12.7 meV per Fe below parallel spins. The list leaves out further states, from +56 up."]}}